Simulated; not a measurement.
{"formula": "K3ScTa2O8", "space_group": "P-3m1", "property": "effective masses", "method": {"name": "r²SCAN without spin–orbit coupling or phonons, as the bare bands' conductivity masses, averaged over each edge's carriers at 300 K", "program": "The DFT code and BoltzTraP2 26.3.1", "known_error": "We have no test on bands as narrow as its holes', whose masses depend strongly on the functional, and whose real carriers often hop as small polarons, while in our tests the electrons' masses of 12 semiconductors were 8% off HSE06's."}, "notes": ["A carrier's mass is the harmonic mean over directions.", "The distance to the next band is the least at one k-point, among the states within 0.1 eV of the edge.", "Spin–orbit coupling on its heavy atoms can change the masses markedly.", "The remaining notes are on the crystal's structure and ground state.", "In a wide-gap oxide of Ti, V, Nb, Ta, Mo or W, the gap in r²SCAN is typically 0 to 15% below the measured edge of absorption, by our tests."], "values": {"electron_mass_mₑ": 1.3, "electron_masses_by_direction_mₑ": {"in the ab plane": 1.0, "along c": 2.8}, "electron_density_of_states_mass_mₑ": 2.1, "effective_density_of_conduction_states_at_300_K_per_cm3": 7.7e+19, "conduction_bottom_at": "Γ", "distance_to_the_next_conduction_band_eV": 0.0, "hole_mass_mₑ": 3.3, "hole_masses_by_direction_mₑ": {"in the ab plane": 3.2, "along c": 3.6}, "hole_density_of_states_mass_mₑ": 7.8, "effective_density_of_valence_states_at_300_K_per_cm3": 5.4e+20, "valence_top_at": "M", "distance_to_the_next_valence_band_eV": 0.0}, "structure": {"cell": {"a": 5.931, "c": 7.513}, "sites": [["K", "1a", 0, 0, 0], ["K", "2d", "1/3", "2/3", 0.3329], ["Sc", "1b", 0, 0, 0.5], ["Ta", "2d", "1/3", "2/3", 0.7629], ["O", "2d", "1/3", "2/3", 1.0028], ["O", "6i", 0.165, 0.835, 0.6689]], "relaxed_in": "r²SCAN", "starting_structure": "a calculated one from the Alexandria database"}, "ground_state": {"method": "r²SCAN", "program": "dft", "energy_above_hull_meV_per_atom": 77, "magnetic_order": "none"}, "notes_on_the_results": {"notes": ["Two bands meet at the conduction bottom, to within 5 meV."]}, "run_times": {"this_property": ["r²SCAN single point with band energies (14 atoms, 48 k-points, bands at 38 k-points): 14 s on 4 vCPUs (Intel Xeon).", "r²SCAN single point with band energies, 4 runs (14 atoms, 48 k-points): from 9 s (bands at 255 k-points) to 16 s (bands at 320 k-points) on 16 vCPUs (Intel Xeon), summing to 52 s.", "BoltzTraP2, band interpolation and Boltzmann transport (14 atoms, 8 bands, 486 irreducible k-points): 6 s on 4 vCPUs (AMD EPYC).", "Together these used 15 vCPU-minutes."]}}